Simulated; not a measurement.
{"formula": "LuZnPO", "space_group": "R-3m", "property": "band gap", "method": {"name": "HSE06, without phonons or spin–orbit coupling, but for the values that name the coupling", "program": "dft", "known_error": "In our tests on 150 semiconductors to which it gave 1 to 4 eV, HSE06 missed the measured gap by 0.3 eV on average, and was up to about 1 eV too narrow in ionic ones."}, "notes": ["Coordinates of k are in the reciprocal axes of the conventional cell."], "caution": "The crystal's structure or ground state is in some doubt; see the notes after the results.", "structure": {"cell": {"a": 3.821, "c": 29.855}, "sites": [["Lu", "6c", 0, 0, 0.1209], ["Zn", "6c", 0, 0, 0.3039], ["P", "6c", 0, 0, 0.3892], ["O", "6c", 0, 0, 0.1944]], "relaxed_in": "r²SCAN", "starting_structure": "a calculated one, made by putting other elements into a structure from the Materials Project or the Crystallography Open Database and relaxing it with the learned potential PET-OMat"}, "values": {"band_gap_eV": 1.77, "gap_type": "indirect", "valence_top_at": "zone-boundary point k = (0, 0, 1.5)", "conduction_bottom_at": "Γ", "least_direct_gap_eV": 1.82, "least_direct_gap_at": "Γ", "band_gap_with_spin_orbit_eV": 1.74}, "ground_state": {"method": "r²SCAN", "program": "dft", "energy_above_hull_meV_per_atom": 0, "band_gap_eV": 1.32, "magnetic_order": "none"}, "notes_on_the_results": {"notes": ["The gap with spin–orbit coupling is HSE06's, less the 0.03 eV that the coupling takes from the gap in r²SCAN on this structure.", "The remaining notes are on the crystal's structure and ground state.", "Learned potentials relaxed some other structures of this formula and put them higher, and DFT didn't calculate them, so one may still be lower."]}, "run_times": {"this_property": ["HSE06 single point with band energies (8 atoms, 121 k-points, bands at 3 k-points): 21 s on 16 vCPUs (AMD EPYC).", "r²SCAN+SOC single point with band energies (8 atoms, 100 k-points, with a search for the band edges over many further k-points): 8 s on 16 vCPUs (Intel Xeon).", "Together these used 7.7 vCPU-minutes.", "Of these, the runs added for a study of the band edges with spin–orbit coupling (methods run: r²SCAN+SOC) used 2.1 vCPU-minutes.", "A calculation may also rest on runs that weren't added for it."]}}